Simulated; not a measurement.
{"formula": "Mg2V3O8", "space_group": "C2/m", "property": "surface energy and band edges", "of": {"face": "(1 1 0)", "termination": "O, with O at 0.25 Å and MgV at 0.59 Å beneath it as cut"}, "method": {"name": "r²SCAN+U (U = 1 eV on V) on a slab, with HSE06 for the band edges that are marked so", "program": "dft", "known_error": "Magnets with a gap are untested, and on ten faces of other crystals ionisation energies were on average 0.8 eV too low in r²SCAN and 0.4 eV off in HSE06, and up to 1.7 and 1.1 too low. No slab in those tests had a U."}, "notes": ["The slab was started in the crystal's magnetic order, and no other was tried at the face.", "The band edges are the crystal's own, and leave out the face's states in the gap.", "The moments are sizes, for each element's outermost atoms, however deep those lie. Each is within a sphere whose radius is about 0.4 of its atom's shortest bond, so a change in that bond at the face changes the value by that alone.", "The cut breaks 7.4 Mg–O (2.12 Å) and 7.4 V–O (1.87 Å) bonds per nm², for the two new faces together.", "The slab is bare and stoichiometric. A learned potential (PET-OMat) chose its cut and starting positions, from which r²SCAN+U relaxed it, with its middle held. A reconstruction may have been missed.", "The remaining notes are on the crystal's structure and ground state.", "r²SCAN+U can choose the wrong magnetic order, or give one to a crystal that really has none.", "A U can give moments to a compound with one d electron that really has none, as it does the metal SrVO₃, and VO₂, whose ions really pair."], "caution": "Some of these results are doubtful; see the notes after them.", "values": {"surface_energy_J_per_m2": 0.95, "ionisation_energy_eV": 5.85, "electron_affinity_eV": 4.98, "ionisation_energy_hse06_eV": 6.97, "electron_affinity_hse06_eV": 4.66, "gap_at_face_eV": 0.51, "filled_surface_states_above_valence_top_eV": 0.36, "tensile_surface_stress_averaged_over_directions_N_per_m": 1.5, "outer_atoms_move_out_from_slab_middle_A": {"O": 0.17}, "moment_within_spheres_of_topmost_atoms_μB": {"V": 0.65}, "their_moment_within_spheres_in_the_crystal_μB": {"V": 0.72}}, "structure": {"cell": {"a": 10.41, "b": 5.891, "c": 4.78, "beta": 111.38}, "sites": [["Mg", "4i", 0.2724, 0, 0.8414], ["V", "2a", 0, 0, 0], ["V", "4h", 0, 0.2765, 0.5], ["O", "4i", 0.1053, 0, 0.4023], ["O", "4i", 0.3922, 0, 0.5847], ["O", "8j", 0.116, 0.2263, 0.8941]], "relaxed_in": "r²SCAN+U (U = 1 eV on V)", "starting_structure": "a calculated one from the Alexandria database", "slab": {"atoms": 78, "thickness_A": 30.2, "surface_cell": {"a": 4.78, "b": 5.98, "gamma": 71.5}}}, "ground_state": {"method": "r²SCAN+U", "program": "dft", "energy_above_hull_meV_per_atom": 51, "magnetic_order": "antiferromagnetic"}, "notes_on_the_results": {"notes": ["In HSE06 the crystal and the slab may have their open shells in different states, so its band edges are less sure.", "In the slab's middle, the orbitals that have a U started from the crystal's own filling. Near its faces they went on from a thinner slab's, which had started from that too. The free atoms were slightly shaken. Some or all of the outer V ions ended in another filling than the crystal's. The outer ions' other fillings weren't searched, and one may lie lower.", "The remaining notes are on the crystal's structure and ground state.", "Another structure of this formula, one from the Materials Project in space group P31c, lies 8 meV per atom below the crystal."]}, "run_times": {"this_property": ["The learned potential PET-OMat, first guess at the structure, which DFT may not use (26 atoms): 8 s on 4 vCPUs (Intel Xeon).", "The learned potential PET-OMat, screening and relaxations of candidate slabs, 6 runs: from 12 s (at most 96 atoms) to 11 min (at most 200 atoms, 8 faces) on 16 vCPUs (AMD EPYC), summing to 24 min.", "r²SCAN+U relaxation in a fixed cell, 9 runs (spin-polarised): from 91 s (26 atoms, 126 k-points, 6 steps) to 20 min (156 atoms, 9 k-points, cell with vacuum, 10 steps) on 16 vCPUs (AMD EPYC), summing to 61 min.", "r²SCAN+U single point, 12 runs (spin-polarised): from 17 s (26 atoms, 108 k-points) to 5.1 min (156 atoms, 9 k-points, cell with vacuum) on 16 vCPUs (AMD EPYC), summing to 21 min.", "r²SCAN+U single point with band energies, 5 runs (spin-polarised): from 9 s (26 atoms, 30 k-points, bands at 1 k-point) to 9.4 min (156 atoms, 9 k-points, bands at 14 k-points, cell with vacuum) on 16 vCPUs (AMD EPYC), summing to 22 min.", "HSE06 single point with band energies (26 atoms, 30 k-points, bands at 4 k-points, spin-polarised): 46 s on 16 vCPUs (AMD EPYC).", "HSE06 single point, unfinished (104 atoms, 4 k-points, spin-polarised, cell with vacuum): 5.0 h on 32 vCPUs (AMD EPYC).", "HSE06 single point, with its SCF unconverged (52 atoms, 12 k-points, spin-polarised, cell with vacuum): 10 min on 16 vCPUs (AMD EPYC).", "HSE06 single point, with its SCF unconverged (78 atoms, 8 k-points, spin-polarised, cell with vacuum): 15 min on 32 vCPUs (AMD EPYC).", "HSE06 single point (52 atoms, 12 k-points, spin-polarised, cell with vacuum): 3.3 h on 16 vCPUs (AMD EPYC).", "HSE06 single point (78 atoms, 8 k-points, spin-polarised, cell with vacuum): 3.2 h on 32 vCPUs (AMD EPYC).", "Together these used 359 vCPU-hours.", "These runs were for 3 cuts of its faces together."]}}